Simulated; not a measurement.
{"formula": "Yb5Sn3", "space_group": "I4/mcm", "property": "relaxed structure and formation energy", "method": {"name": "r²SCAN", "program": "dft", "known_error": "On alloys and other crystals with few anions or none in our tests, it missed measured formation enthalpies by 0.05 eV per atom and volumes by 1.5% on average. Its competing phases and elements may have used any of our builds. Put on one zero, their energies agreed within 0.13 meV per atom in nine of ten, but about one magnetic run in fifty ended in another state."}, "notes": ["A learned potential took the relaxation's first steps, and DFT finished it. No distortion of lower symmetry was looked for, except any that an order of spins or orbitals brings, so the crystal may be unstable against one.", "The hull is built from a list of measured and predicted phases of these elements, in the same method. Most of those were relaxed by a learned potential and then loosely by DFT, which in a few left the potential's cell as it was.", "The states at the Fermi level are averaged over about 0.1 eV.", "A label such as Yb1 counts that element's sites, in the structure's order.", "The formation energy is relative to fcc Yb and grey Sn.", "r²SCAN binds trivalent Yb too weakly, by about 0.6 eV for each Yb atom beyond its usual error, and divalent YbCl₂ by 0.4, in our tests against measurement. It also puts Yb's filled 4f levels too high, which narrows the gap of a compound of divalent Yb or closes it. r²SCAN puts grey tin, the reference for Sn, about 0.1 eV per atom too far below white tin, the metal (against the real difference in Mehl et al., arXiv:2010.07168). So a metal's formation energy can be about 0.1 eV too high for each Sn atom, as our fit to measured intermetallics also finds, with a wide scatter. That changes its energy above the hull only where elemental Sn is a competing phase."], "caution": "Some of these results are doubtful; see the notes after them.", "values": {"formation_energy_eV_per_atom": -0.737, "energy_above_hull_meV_per_atom": 11, "cohesive_energy_eV_per_atom": 3.22, "band_gap_eV": 0.0, "states_at_fermi_level_per_eV_per_atom": 1.71, "unenhanced_sommerfeld_coefficient_mJ_per_K2_per_mol_of_atoms": 4.03, "density_g_per_cm3": 8.59, "volume_Å3_per_atom": 29.51, "magnetic_order": "ferrimagnetic", "kind_of_order_is_decided_in_this_method": false, "net_moment_μB_per_formula_unit": 0.13, "formation_energy_with_spin_orbit_eV_per_atom": -0.746, "band_gap_with_spin_orbit_eV": 0.0, "states_at_fermi_level_with_spin_orbit_per_eV_per_atom": null, "dimensions_of_bonding": 3, "is_polar": false, "nearest_neighbours_Å": {"Sn–Sn": 2.91, "Yb–Sn": 3.14}, "neighbours": {"Yb1": "6 Sn (4 at 3.14 and 2 at 3.69 Å) and 8 Yb at 3.69 Å", "Yb2": "5 Sn (1 at 3.17, 2 at 3.25 and 2 at 3.33 Å) and 6 Yb at 3.53 to 4.04 Å", "Sn1": "10 Yb (8 at 3.33 and 2 at 3.69 Å)", "Sn2": "1 Sn at 2.91 Å and 8 Yb (2 at 3.14, 2 at 3.17 and 4 at 3.25 Å)"}, "lowest_mixture_of_other_formulas": [{"formula": "Yb2Sn", "space_group": "P6_3/mmc", "share_of_atoms": 0.625, "formation_energy_eV_per_atom": -0.73, "structure_is_from": "the Materials Project"}, {"formula": "Yb5Sn4", "space_group": "Pnma", "share_of_atoms": 0.375, "formation_energy_eV_per_atom": -0.779, "structure_is_from": "the Materials Project"}], "energy_above_that_mixture_meV_per_atom": 11}, "structure": {"cell": {"a": 7.998, "c": 14.762}, "sites": [["Yb", "4c", 0, 0, 0], ["Yb", "16l", 0.1688, 0.6688, 0.148], ["Sn", "4a", 0, 0, 0.25], ["Sn", "8h", 0.3714, 0.8714, 0]], "relaxed_in": "r²SCAN", "before_relaxation": {"source": "a calculated one from the Materials Project", "space_group": "I4/mcm", "cell": {"a": 8.125, "c": 15.263}, "sites": [["Yb", "4c", 0, 0, 0], ["Yb", "16l", 0.1744, 0.6744, 0.1432], ["Sn", "4a", 0, 0, 0.25], ["Sn", "8h", 0.374, 0.874, 0]]}}, "notes_on_the_results": {"notes": ["One structure of this formula that might lie lower, Yb₅Sn₃ (from the Materials Project, space group P6_3/mcm, with 16 atoms in its primitive cell), went uncalculated, so the energy above the hull may be too low.", "The values with spin–orbit coupling rest on a further run, with no atom moved and the spins started along c. All the others leave it out. The states vary steeply with energy near the Fermi level, so their average can be far from the density at that level itself.", "No other structure of this formula was found to lie lower.", "The relaxed crystal is itself among the listed phases, one from the Materials Project, and the Materials Project or the COD lists a sample in its space group.", "The magnetic order is undecided, since the lowest states are too close to rank with confidence. DFT often gives a metal weak moments that the real one lacks, so this one's may not be real.", "Spin–orbit coupling takes its largest spin moment from 0.13 to 0.09 μB."]}, "run_times": {"relaxation_and_ground_state": ["r²SCAN single point, 3 runs (16 atoms): from 16 s (75 k-points, light settings) to 38 s (75 k-points, spin-polarised, light settings) on 4 vCPUs (AMD EPYC), summing to 88 s.", "r²SCAN single point, 11 runs (spin-polarised): from 25 s (16 atoms, 75 k-points, light settings) to 16 min (32 atoms, 64 k-points, light settings) on 16 vCPUs (AMD EPYC), summing to 37 min.", "r²SCAN relaxation (16 atoms, 75 k-points, spin-polarised, 6 steps): 41 s on 16 vCPUs (AMD EPYC).", "r²SCAN single point with band energies (16 atoms, 256 k-points, bands at 61 k-points, spin-polarised): 2.3 min on 16 vCPUs (AMD EPYC).", "r²SCAN single point with density of states (16 atoms, 75 k-points, 600-point k-mesh for the density of states, spin-polarised): 46 s on 16 vCPUs (AMD EPYC).", "r²SCAN+SOC single point with density of states (16 atoms, 75 k-points, 600-point k-mesh for the density of states): 3.1 min on 16 vCPUs (AMD EPYC).", "Together these used 12 vCPU-hours."]}}